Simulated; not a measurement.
{"formula": "Ca(NH3)2(BH4)2", "space_group": "Pbcn", "property": "relaxed structure and formation energy", "method": {"name": "r²SCAN+rVV10", "program": "dft", "known_error": "On layered crystals in our tests, it missed measured formation enthalpies by 0.08 eV per atom and volumes by 1.9% on average. Its competing phases and elements may have used one too. Put on one zero, their energies agreed within 0.13 meV per atom in nine of ten, but about one magnetic run in fifty ended in another state."}, "notes": ["The hull is built from a list of measured and predicted phases of these elements, in the same method. Most of those were relaxed by a learned potential and then loosely by DFT, which in a few left the potential's cell as it was.", "The formation energy leaves out zero-point energy, which matters with so much hydrogen, and in our tests those of compounds rich in N–H bonds lay 0.06 to 0.19 eV per atom below their measured enthalpies.", "A label such as H1 counts that element's sites, in the structure's order.", "The formation energy is relative to fcc Ca, α-rhombohedral B, N₂ molecules and H₂ molecules.", "Our list of phases has no other structure of this formula, so none was compared.", "The gap in r²SCAN+rVV10 is typically 20 to 30% too narrow, by our tests."], "values": {"formation_energy_eV_per_atom": -0.429, "energy_above_hull_meV_per_atom": 0, "cohesive_energy_eV_per_atom": 3.43, "band_gap_eV": 6.15, "gap_is_direct": true, "least_direct_gap_eV": 6.15, "density_g_per_cm3": 1.11, "volume_Å3_per_atom": 8.15, "magnetic_order": "none", "dimensions_of_bonding": 2, "is_polar": false, "nearest_neighbours_Å": {"N–H": 1.02, "B–H": 1.22, "Ca–H": 2.37}, "neighbours": {"Ca": "10 H at 2.37 to 2.70 Å and 2 N at 2.50 Å (N–Ca–N 179°)", "B": "4 H at 1.22 Å", "N": "3 H at 1.02 Å and 1 Ca at 2.50 Å", "H1, H3 and H4": "1 B at 1.22 Å and 1 Ca at 2.37 to 2.60 Å", "H2, H5 and H6": "1 N at 1.02 Å", "H7": "1 B at 1.22 Å and 2 Ca at 2.46 and 2.70 Å"}, "shortest_distances_of_other_pairs_Å": {"Ca–B": 2.7}, "lowest_mixture_of_other_formulas": [{"formula": "H2", "space_group": "I4/mmm", "share_of_atoms": 0.632, "formation_energy_eV_per_atom": -0.004, "structure_is_from": "the Materials Project"}, {"formula": "BN", "space_group": "P6_3/mmc", "share_of_atoms": 0.21, "formation_energy_eV_per_atom": -1.409, "structure_is_from": "the Materials Project"}, {"formula": "CaH2", "space_group": "Pnma", "share_of_atoms": 0.158, "formation_energy_eV_per_atom": -0.697, "structure_is_from": "the Materials Project"}], "energy_above_that_mixture_meV_per_atom": -19}, "structure": {"cell": {"a": 6.371, "b": 8.074, "c": 12.039}, "sites": [["Ca", "4c", 0, 0.2483, 0.25], ["B", "8d", 0.2309, 0.4714, 0.6583], ["N", "8d", 0.2571, 0.2553, 0.9133], ["H", "8d", 0.0953, 0.4534, 0.1083], ["H", "8d", 0.1136, 0.2933, 0.886], ["H", "8d", 0.1022, 0.0193, 0.1085], ["H", "8d", 0.177, 0.3263, 0.6658], ["H", "8d", 0.2335, 0.1434, 0.9498], ["H", "8d", 0.2054, 0.1674, 0.4771], ["H", "8d", 0.2425, 0.0254, 0.7523]], "relaxed_in": "r²SCAN+rVV10", "before_relaxation": {"source": "a calculated one from the Materials Project", "space_group": "Pbcn", "cell": {"a": 6.392, "b": 8.216, "c": 12.21}, "sites": [["Ca", "4c", 0, 0.2431, 0.25], ["B", "8d", 0.2337, 0.4787, 0.6534], ["N", "8d", 0.2452, 0.2583, 0.912], ["H", "8d", 0.0911, 0.4479, 0.1089], ["H", "8d", 0.1013, 0.2975, 0.885], ["H", "8d", 0.1062, 0.0108, 0.0986], ["H", "8d", 0.1814, 0.3353, 0.6614], ["H", "8d", 0.2182, 0.1476, 0.948], ["H", "8d", 0.2181, 0.1662, 0.476], ["H", "8d", 0.2297, 0.0318, 0.7454]]}}, "notes_on_the_results": {"notes": ["DFT reaches this structure both by itself and after a learned potential has taken the relaxation's first steps. No distortion of lower symmetry was looked for, except any that an order of spins or orbitals brings, so the crystal may be unstable against one.", "The strongest bonds, judged by their lengths, form layers, and the shortest contact between those is H–H at 2.25 Å. Between atoms other than H it is B–N at 3.47 Å.", "The relaxed crystal is itself among the listed phases, one from the Materials Project, and the Materials Project or the COD lists a sample in its space group.", "No moments survive from a start with parallel spins.", "The band gap is direct, at Γ."]}, "run_times": {"relaxation_and_ground_state": ["The learned potential PET-MAD, first guess at the structure, which DFT may not use (76 atoms): 15 s on 4 vCPUs (Intel Xeon).", "r²SCAN+rVV10 single point, 2 runs (76 atoms, 18 k-points, spin-polarised): 13 s each on 16 vCPUs (AMD EPYC).", "r²SCAN+rVV10 relaxation, 4 runs (76 atoms): from 13 s (12 k-points, 6 steps) to 21 s (18 k-points, 9 steps) on 16 vCPUs (AMD EPYC), summing to 70 s.", "r²SCAN+rVV10 single point with band energies, 2 runs (76 atoms, 18 k-points): 9 s (bands at 4 k-points) and 19 s (bands at 54 k-points) on 16 vCPUs (AMD EPYC).", "Together these used 34 vCPU-minutes."]}}